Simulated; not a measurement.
{"step": "Si–H → H in one of that atom's back bonds", "site": "a dangling bond on Si, backed by two Si and one O", "place": "0.7 Å into the Si from interface 2, Si(001) under SiO₂", "stack": "SiO₂ on Si(001) (model 3)", "series": ["H that leaves one passivated site, to end in a back bond (at H111, a dangling bond on Si, backed by two Si and one O) in a stack of SiO₂ on Si(001) (model 3), by the charge", "the step X–H → H in one of that atom's back bonds (X is the site's own atom), at the dangling bonds in a stack of SiO₂ on Si(001) (model 3)", "X–H → H in one of that atom's back bonds (X is the site's own atom), at the dangling bond that H111 leaves in a stack of SiO₂ on Si(001) (model 3), and in stacks of the same bonding, by the channel's share of Ge"], "model": "The clean cell has 208 atoms and is 10.9 × 10.9 Å in the plane. It repeats 18 Å of Si and 12 Å of amorphous SiO₂, with no vacuum. In the plane the Si has r²SCAN's lattice constant (a = 5.444 Å). The film is one small, fully bonded network of about 2.2 g/cm³, which stands in for the glass. The channel's atoms with one, two and three bonds to O number 2, 5 and 2 at interface 1, and 2, 5 and 0 at interface 2. The cell is one of 48 networks that were annealed by switching bonds under a model of springs, with six H atoms on chosen sorts of site. The learned potential PET-MAD relaxed the lowest, and r²SCAN chose among eight for a low energy, a clean gap, a small field in the channel and a usual density. The cell was aged until 47 anneals and pushes with PET-MAD proposed nothing that r²SCAN put 0.01 eV lower. r²SCAN then relaxed its atoms and its period. A real interface has many local structures, and this is only one. The disorder of so small a cell leaves a built-in field of about 0.5 V/nm in the film, in HSE06, which shifts its levels with depth.", "method": "Plane-wave PAW DFT in our DFT code, with waves that fade out about a cutoff of 510 eV and end at 561, the one k-point (¼, ¼, ¼) and 0.01 eV of Gaussian smearing. A model of springs sketched routes for this step, with its possible partners and the sides from which they meet. A learned potential followed those, and proposed 2 routes. The meta-GGA r²SCAN took a single point at each one's top, and relaxed the ends of each, with all atoms free in a fixed lattice. It ran a climbing-image nudged elastic band of five inner images on 2 of them, and the one with about the lowest top is given, with a preference for the named bonds and for low ends. The screened hybrid HSE06 then relaxed that route's ends and band again. The values in the double range-separated hybrid HISS are single points on HSE06's structures. The values in the GGA RPBE are single points on r²SCAN's structures. The periodic images of each stage's fitted dipole are removed by this study's own model of layered dielectrics. Every functional's start, top and end were solved with a search for lower electronic states. This is one step at one site of one model, and another mechanism can be lower. The energies have no vibrations, tunnelling or temperature.", "known_errors": "Against 10 measured activation energies of H₂'s reaction with dangling bonds and of the H's loss, with zero-point terms, HSE06 was 0.35 eV off on average (16% of their size). That missed our marks, but beat predicting no change between like cases. The others' mean misses were: HISS 0.36 eV (17%), r²SCAN 0.39 eV (18%). At the Si and Ge of a channel, its barriers counted from H₂ in the gas were on average 0.33 eV too low (21%), and its energies to free an H atom 0.48 eV too high (18%). Some of the measured barriers count from H₂ dissolved in the oxide, which could move that first error by 0.1 eV (6%) either way. Those are all in Si, SiGe, SiC or SiO₂, and no other material's, passivant's or step's energy was checked. In 162 cases drawn at random, a wider search from another seed found a top over 0.1 eV lower in r²SCAN for 11, by up to 1.05 eV (65% of its barrier). In 124 cases, VASP's r²SCAN barrier on the same structures differed by 0.01 eV on average (0.9%).", "conventions": "The reaction energy is the end's less the start's. Each is this route's own local minimum, with the reactants or the products side by side, and their lowest form can lie well under it. Atoms keep their numbers in the clean stack, but for added ones and the site's own H, which follow those, and z runs across the layers. Each near atom is given in one periodic image, so a bond may cross the cell's edge. An IAO charge is an atom's charge in our DFT code's intrinsic atomic orbitals.", "bonds_in_HSE06": {"broken": ["Si1–Si10"], "formed": ["Si10–H209"]}, "barrier_eV": {"HSE06": 1.96, "HISS": 2.18, "r²SCAN": 1.87, "RPBE": 1.75}, "reverse_barrier_eV": {"HSE06": 0.06, "HISS": 0.1, "r²SCAN": 0.04, "RPBE": 0.04}, "reaction_energy_eV": {"HSE06": 1.89, "HISS": 2.08, "r²SCAN": 1.83, "RPBE": 1.72}, "agreement_of_the_functionals": {"spread_of_the_barrier": "0.43 eV, or 22% of HSE06's barrier", "all_give_the_reaction_energy_one_sign": true}, "paths": {"HSE06": {"distance_along_it_angstrom": [0.0, 0.43, 0.93, 1.34, 1.83, 2.3, 2.78], "uncorrected_energy_eV": [0.0, 0.04, 0.19, 0.46, 1.4, 1.96, 1.89], "lengths_angstrom": {"Si1–Si10": [2.35, 2.34, 2.32, 2.3, 2.5, 2.81, 3.08], "Si10–H209": [3.28, 3.17, 2.93, 2.6, 2.17, 1.83, 1.61]}}, "r²SCAN": {"distance_along_it_angstrom": [0.0, 0.43, 0.91, 1.37, 1.83, 2.35, 2.78], "uncorrected_energy_eV": [0.0, 0.04, 0.17, 0.47, 1.3, 1.87, 1.83], "lengths_angstrom": {"Si1–Si10": [2.35, 2.34, 2.32, 2.31, 2.47, 2.82, 3.06], "Si10–H209": [3.3, 3.19, 2.98, 2.62, 2.2, 1.84, 1.64]}}}, "hydrogen's_vibrations_in_r²SCAN": {"moving_atoms_with_all_others_held": ["H209"], "harmonic_modes_per_cm": {"start": [651, 779, 2310], "top": [362, 768, 1864], "end": [690, 917, 1596]}, "note": "The top's unstable mode needs atoms that are held here, so it isn't among these, and the top's zero-point term keeps a mode too many.", "zero_point_energy_to_add_eV": {"barrier": {"H": -0.046, "D": -0.033}, "reverse_barrier": {"H": -0.013, "D": -0.009}, "reaction_energy": {"H": -0.033, "D": -0.024}}}, "rates": {"about": "Estimates as (kT/h) exp(−barrier/kT), with any zero-point term above, and with no entropy or tunnelling. They are for atoms that already lie as at that end, so the supply of a reactant isn't in them. A barrier under 0.15 eV has none, nor has a path with no top between its ends, or an end that is held or that lies over a dip. The isotope ratio is from the harmonic partition functions of the modes above. An error of 0.1 eV is a factor of 18 at 125 °C, and of 6 at 400 °C.", "forward at 125 °C": {"log10_per_second": {"HSE06": -11.3, "HISS": -14.1, "r²SCAN": -10.2, "RPBE": -8.7}, "spread_in_decades": 5.4, "rate_over_that_with_D_for_every_moving_H": 1.4}, "forward at 400 °C": {"log10_per_second": {"HSE06": -1.2, "HISS": -2.8, "r²SCAN": -0.5, "RPBE": 0.4}, "spread_in_decades": 3.2, "rate_over_that_with_D_for_every_moving_H": 1.2}}, "electrons_in_HSE06": {"gap of Si, eV": 1.13, "start": {"iao_charges": {"H209": -0.11, "Si1": 0.7, "Si10": -0.14}}, "top": {"iao_charges": {"H209": -0.06, "Si1": 0.5, "Si10": -0.02}, "localised orbitals over the valence edge of Si": [{"eV": -0.1, "spin": "both", "filling": 1.0, "largest_shares": {"Si1": 0.24, "Si10": 0.1, "Si9": 0.06, "H209": 0.06}}]}, "end": {"iao_charges": {"H209": -0.11, "Si1": 0.51, "Si10": 0.07}, "localised orbitals over the valence edge of Si": [{"eV": -0.16, "spin": "both", "filling": 1.0, "largest_shares": {"Si1": 0.29, "Si9": 0.14, "O154": 0.06, "H209": 0.05}}]}}, "ends_in_HSE06": {"start": [{"atom": "H209", "bonds_angstrom": {"Si1": 1.463}}, {"atom": "Si1", "bonds_angstrom": {"H209": 1.463, "O154": 1.638, "Si9": 2.335, "Si10": 2.349}, "bond_angles_degrees": [104.3, 105.9, 106.0, 108.6, 115.5, 117.0]}, {"atom": "Si10", "bonds_angstrom": {"Si1": 2.349, "Si19": 2.365, "Si4": 2.366, "Si18": 2.373}, "bond_angles_degrees": [102.4, 103.8, 109.7, 111.4, 112.6, 115.8]}], "end": [{"atom": "H209", "bonds_angstrom": {"Si10": 1.61, "Si1": 1.668}, "bond_angles_degrees": [140.4]}, {"atom": "Si1", "bonds_angstrom": {"O154": 1.662, "H209": 1.668, "Si9": 2.42}, "bond_angles_degrees": [96.8, 100.7, 105.4]}, {"atom": "Si10", "bonds_angstrom": {"H209": 1.61, "Si19": 2.353, "Si18": 2.356, "Si4": 2.365}, "bond_angles_degrees": [92.8, 101.8, 104.4, 113.4, 118.8, 125.2]}]}, "near_atoms_in_HSE06_angstrom": {"start": {"H209": [-0.83, 1.17, -0.79], "Si1": [-1.38, 0.23, 0.19], "Si10": [0.16, -1.03, 1.44], "O187": [1.2, 1.91, -0.95], "O154": [-2.24, -0.86, -0.68], "Si4": [1.27, -2.63, 0.1], "O161": [1.9, -1.92, -1.23], "Si18": [1.55, 0.34, 2.79], "Si133": [1.37, 1.61, -2.53], "Si9": [-2.62, 1.56, 1.64], "O202": [2.17, 0.23, -2.79], "Si2": [1.74, 3.07, 0.1], "O178": [-0.07, 1.41, -3.22], "O205": [0.15, -3.75, -0.37], "Si19": [-1.21, -2.38, 2.82], "Si129": [-3.07, -1.34, -1.98], "O156": [-3.19, 3.24, -0.92], "O189": [-3.75, -0.03, -2.69], "Si142": [-1.17, 2.35, -3.93], "O207": [-1.58, 3.56, -2.94], "Si6": [-4.13, 2.72, 0.31], "Si15": [2.91, -3.73, 1.42], "Si29": [2.86, -1.01, 4.23], "Si28": [0.18, -3.79, 4.1]}, "top, those over 0.1 Å from the start": {"H209": [0.0, 0.0, 0.0], "Si1": [-1.43, 0.5, -0.24], "O187": [1.12, 1.97, -0.95], "Si9": [-2.52, 1.51, 1.61]}, "end, those over 0.1 Å from the start": {"H209": [-0.14, -0.14, 0.3], "Si1": [-1.48, 0.59, -0.38], "Si10": [0.26, -1.09, 1.54], "Si9": [-2.53, 1.51, 1.6]}}, "other_routes_in_r²SCAN": ["Its top lies 0.00 eV over the given one's."], "run_times": ["r²SCAN relaxation in our DFT code (208 atoms): 37 s on 16 vCPUs (AMD EPYC).", "r²SCAN single point with a search for lower states in our DFT code, 4 runs (208 atoms): 67 to 227 s each on 16 vCPUs (AMD EPYC).", "sketches of the reaction's routes from a model of springs: 6 s on 2 vCPUs (AMD EPYC).", "searches for saddles and their ends with a learned potential, and not DFT (208 atoms): 16 s on one shared H100.", "r²SCAN single point in our DFT code, 2 runs (208 atoms): 23 s each on 16 vCPUs (AMD EPYC).", "r²SCAN relaxation of a reaction's end in our DFT code, 4 runs (208 atoms): 62 to 120 s each on 16 vCPUs (Intel Xeon).", "r²SCAN elastic band in our DFT code, 2 runs (208 atoms): 822 to 1,394 s each on 16 vCPUs (Intel Xeon).", "HSE06 relaxation in our DFT code (208 atoms): 17 s on one H200.", "HSE06 single point with a search for lower states in our DFT code (208 atoms): 27 s on one H200.", "HSE06 relaxation of a reaction's end in our DFT code, 2 runs (208 atoms): 188 to 281 s each on 16 vCPUs (Intel Xeon, Intel Xeon 6975P-C).", "HSE06 elastic band in our DFT code (208 atoms): 5,794 s on 16 vCPUs (Intel Xeon).", "HSE06 single point with a search for lower states in our DFT code, 3 runs (208 atoms): 996 to 2,167 s each on 16 vCPUs (AMD EPYC 9755, Intel Xeon).", "HISS single point with a search for lower states in our DFT code, 3 runs (208 atoms): 1,053 to 3,432 s each on 16 vCPUs (AMD EPYC, Intel Xeon).", "HISS single point with a search for lower states in our DFT code (208 atoms): 50 s on one H200.", "RPBE single point with a search for lower states in our DFT code, 4 runs (208 atoms): 53 to 103 s each on 16 vCPUs (AMD EPYC, AMD EPYC 9R45, Intel Xeon).", "r²SCAN displacements of hydrogen in our DFT code, 3 runs (208 atoms): 86 to 306 s each on 16 vCPUs (AMD EPYC, Intel Xeon)."]}